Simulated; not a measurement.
{"formula": "BiMg2FeO6", "space_group": "R3", "property": "lattice thermal conductivity", "of": {"temperature_K": 600}, "method": {"name": "the phonons' Boltzmann equation with three-phonon, four-phonon and isotope scattering but none by spins, and wave-like tunnelling between branches, on forces from r²SCAN+U", "program": "The DFT code, phono3py 4.13 and FourPhonon 1.3, with our own scripts for the force constants", "known_error": "In our test of r²SCAN near 300 K on 44 crystals that are bonded in three dimensions, it lay typically 13% above single crystals' measured values and 50% above polycrystals', and one in ten was off by a factor of 2. None of those was a metal or a magnet, or held hydrogen."}, "notes": ["The crystal is taken as perfectly ordered, and any mixing of its elements on one kind of site, as in a solid solution, would usually lower the conductivity, and greatly if their masses differ widely.", "The conductivity is a mean over directions, for the perfect lattice as it is at 0 K, whether or not that survives to this temperature.", "The force constants were fitted to the forces in 70 randomly displaced supercells, with Born charges found by perturbation theory with PBEsol+U, on the crystal as relaxed in that, with a U of 3.5 eV on Fe.", "The strongest bonds set the cubic forces' share, which says little of a loosely held atom.", "The carriers' medians are weighted by the heat that each mode carries, and that of the free path needn't be the product of the other two. These medians follow whichever modes still carry the heat, so more scattering can raise them.", "Branches are counted from the lowest at each wavevector.", "The phonons' mesh has 1,089 wavevectors, and a listed mode's share of the heat is that of all its equivalent wavevectors together. The modes nearest Γ also stand for the longer waves that the mesh misses, so their shares, and those of the lowest frequencies, depend on the mesh.", "Tunnelling between branches is in the conductivity, and is left out of the shares of the heat and of the medians.", "An element's sites are numbered in the order in which the structure lists them.", "The heat capacity and the diffusivity too are the vibrations' alone.", "Wavevectors q are in the reciprocal axes of the conventional cell.", "The vibrations are calculated without spin–orbit coupling, which can shift them with such heavy atoms.", "The remaining notes are on the crystal's structure and ground state.", "In our tests on oxides, the gap in r²SCAN with a U missed measured ones by 0.5 eV on average, and was about as often too wide as too narrow.", "r²SCAN+U can choose the wrong magnetic order, or give one to a crystal that really has none."], "structure": {"cell": {"a": 5.235, "c": 14.054}, "sites": [["Bi", "3a", 0, 0, 0], ["Mg", "3a", 0, 0, 0.2082], ["Mg", "3a", 0, 0, 0.7088], ["Fe", "3a", 0, 0, 0.4973], ["O", "9b", 0.0091, 0.6986, 0.1042], ["O", "9b", 0.0391, 0.3707, 0.2687]], "relaxed_in": "r²SCAN+U (U = 2.5 eV on Fe)", "starting_structure": "a calculated one from the Alexandria database"}, "values": {"conductivity_W_per_m_K": 4.1, "conductivity_by_axis_W_per_m_K": {"a": 4.0, "b": 4.0, "c": 4.2}, "isotopically_pure_conductivity_W_per_m_K": 4.1, "conductivity_in_100_nm_grains_W_per_m_K": 2.8, "frequency_below_which_heat_is_carried_in_100_nm_grains_cm-1": {"50%": 74, "90%": 196}, "percent_of_heat_by_the_lowest_three_branches_in_100_nm_grains": 88, "lattice_thermal_diffusivity_mm2_per_s": 1.2, "isochoric_heat_capacity_MJ_per_m3_K": 3.47, "heat_carriers": {"median_free_path_nm": 38, "median_speed_km_per_s": 3.5, "median_lifetime_ps": 8.4, "percent_of_heat_capacity_that_carries_half_the_heat": 0.35}, "frequency_below_which_heat_is_carried_cm-1": {"50%": 63, "90%": 114}, "percent_of_heat_by_frequency_cm-1": {"0 to 50": 35, "50 to 100": 49, "100 to 150": 8, "150 to 200": 2, "200 to 250": 0, "250 to 300": 1, "over 300": 4}, "percent_of_heat_by_branch": {"1": 24, "2": 36, "3": 32, "4": 0, "5": 1, "6": 1, "7 to 30": 6}, "modes_that_carry_the_most_heat": [{"branch": 3, "at": "q = (1/11, 0, 0)", "equivalent_wavevectors": 6, "frequency_cm-1": 45, "speed_km_per_s": 6.5, "lifetime_ps": 25, "percent_of_heat": 9.8}, {"branch": 2, "at": "q = (1/11, 0, 1/3)", "equivalent_wavevectors": 6, "frequency_cm-1": 39, "speed_km_per_s": 3.6, "lifetime_ps": 41, "percent_of_heat": 5.1}, {"branch": 3, "at": "q = (0, 0, 1/3)", "equivalent_wavevectors": 2, "frequency_cm-1": 50, "speed_km_per_s": 6.1, "lifetime_ps": 31, "percent_of_heat": 4.9}, {"branch": 2, "at": "q = (1/11, 0, 0)", "equivalent_wavevectors": 6, "frequency_cm-1": 26, "speed_km_per_s": 3.7, "lifetime_ps": 32, "percent_of_heat": 4.2}, {"branch": 2, "at": "q = (0, 1/11, 1/3)", "equivalent_wavevectors": 6, "frequency_cm-1": 40, "speed_km_per_s": 3.7, "lifetime_ps": 27, "percent_of_heat": 3.4}, {"branch": 1, "at": "q = (1/11, 0, 0)", "equivalent_wavevectors": 6, "frequency_cm-1": 24, "speed_km_per_s": 3.6, "lifetime_ps": 26, "percent_of_heat": 3.1}, {"branch": 1, "at": "q = (0, 1/11, 1/3)", "equivalent_wavevectors": 6, "frequency_cm-1": 38, "speed_km_per_s": 3.5, "lifetime_ps": 24, "percent_of_heat": 2.9}, {"branch": 3, "at": "q = (1/11, 0, 1/3)", "equivalent_wavevectors": 6, "frequency_cm-1": 67, "speed_km_per_s": 5.9, "lifetime_ps": 8.3, "percent_of_heat": 2.7}], "heat_capacity_weighted_anharmonic_linewidth_percent_of_frequency": 3.3, "cubic_forces_at_classical_thermal_displacements_percent_of_harmonic": 21, "four_phonon_percent_of_heat_carrying_phonons_scattering": 6, "tunnelling_percent_of_conductivity": 12}, "ground_state": {"method": "r²SCAN+U", "program": "dft", "energy_above_hull_meV_per_atom": 21, "magnetic_order": "antiferromagnetic"}, "notes_on_the_results": {"notes": ["The forces are those of the antiferromagnetic state that was calculated, at 0 K. Its spins then have less symmetry than the crystal, so the fit averages the force constants over their domains, and misses the harmonic forces by 0.7%. Heat that the spins carry is left out, and so is their scattering of phonons. That scattering would lower the lattice's part, above all where the spins are disordered. In our test at 300 K, MnF₂, MnO and MnTe, and NiO and Fe₂O₃ with a U, came out at 0.7 to 1.4 times their measured conductivities, but Cr₂O₃ at 3.4 times.", "The conductivity would be 6% higher without four-phonon scattering, and unchanged in the relaxation-time approximation.", "Our own correction for the longest sound waves, which phono3py's mesh samples poorly, gives 15% of the conductivity.", "The grains' walls are taken to scatter every phonon. The conductivity in grains includes 0.48 W/(m K) of tunnelling, which was calculated again with the walls' scattering added to the modes' widths.", "Tunnelling isn't calculated again for the mean values without four-phonon scattering and with one isotope of each element, but is held at 0.48 W/(m K).", "By the fitted force constants, the lowest optical mode at Γ is 186 cm⁻¹, moving the atoms mostly along c, with 33% of its kinetic energy on Bi, 29% on Mg (27% on Mg2), 26% on Fe and 12% on O; and the lowest mode of the waves that double the cell, at q = (0, 1/2, 1), is 100 cm⁻¹, with 78% of its kinetic energy on Bi and 11% on O. A mode can be low because its atoms are heavy, so these shares needn't show which atom is held most loosely.", "A separate calculation of its harmonic spectrum, by frozen waves, found no imaginary mode at its own wavevectors."]}, "run_times": {"this_property": ["Drawing of randomly displaced supercells: 2 s on 4 vCPUs (Intel Xeon).", "r²SCAN+U single point, 74 runs (spin-polarised): from 21 s (60 atoms, 12 k-points) to 81 s (100 atoms, 18 k-points) on 16 vCPUs (AMD EPYC), summing to 47 min.", "PBEsol+U single point (20 atoms, 48 k-points, spin-polarised): 20 s on 4 vCPUs (Intel Xeon 6975P-C).", "PBEsol+U relaxation (20 atoms, 48 k-points, spin-polarised, 6 steps): 17 s on 16 vCPUs (AMD EPYC).", "PBEsol+U single point (20 atoms, 168 k-points, spin-polarised): 33 s on 16 vCPUs (AMD EPYC).", "PBEsol+U single point with band energies, 2 runs (20 atoms, 168 k-points, spin-polarised): 31 s (bands at 29 k-points) and 49 s (bands at 154 k-points) on 16 vCPUs (AMD EPYC).", "PBEsol+U DFPT permittivity and Born charges with their ground state (20 atoms, 96 k-points, further k-points of its own for the field's response, spin-polarised): 2.4 min on 16 vCPUs (AMD EPYC).", "phono3py and FourPhonon, phonon Boltzmann transport with three-phonon scattering and randomly sampled four-phonon processes, after a fit of force constants to given forces (10 atoms, 1,089 three-phonon q-points): 4.3 min on 16 vCPUs (Intel Xeon).", "Together these used 15 vCPU-hours."]}}